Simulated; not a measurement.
{"property": "core-level binding energies and their shifts (XPS)", "surface": "amorphous HfO₂ with 6.7 OH per nm²", "species": "HfI4 (hafnium tetraiodide), adsorbed whole. Its Hf is bonded to 2 O of the surface; 1 of its I is bonded to 1 Hf of the surface. It accepts 2 hydrogen bonds.", "structure_from": "r²SCAN+rVV10 in our DFT code relaxed it, after a search with a learned potential. It's the lowest structure found in which the adsorbate stays whole, and its reactions, which may lead lower, weren't searched for. In that functional it lies at -2.93 eV from the clean slab and the free adsorbate.", "series": ["Core levels after adsorption of compounds of Hf on amorphous HfO₂ with 6.7 OH per nm², changing the ligands", "Core levels after adsorption of the compounds MI4 on amorphous HfO₂ with 6.7 OH per nm², changing the central atom M", "Core levels after adsorption of HfI4 on hydroxylated amorphous oxides, changing the oxide"], "slab": "The slab was cut from a glass that the learned potential PET-MAD-S 1.6 quenched from the melt, and that r²SCAN+rVV10 relaxed to zero stress. Its lower part is held, and carries three split water molecules. That potential placed the water, and annealed the slab, and r²SCAN+rVV10 then chose among several forms. Here its cell has 63 O, 29 Hf, 14 H and 4 I in all, on 1.19 nm², which makes 0.84 of the added species per nm². This is one patch of 1.2 nm² of one glass, whose sites differ from each other and from other patches'.", "definition": "A binding energy is the energy that takes one electron out of that atom's core shell, with the other electrons relaxed and the nuclei held, as in the main line of an X-ray photoelectron spectrum (XPS). It counts from the clean face's vacuum level, with the substrate's own lines held where they are on the clean face, as spectra are aligned in practice. A measured spectrum counts from the sample's Fermi level, and so lies several eV lower, so it's the distances between the lines here, the substrate's included, that compare with one. A shift is this line less the other, so that a positive one is a higher binding energy. Its initial-state part is the change in the depth of the shell's Kohn–Sham level without a hole, and its final-state part is the rest, which is negative where the hole is better screened. Satellites, multiplets and vibrations are left out.", "method": "Plane-wave PAW DFT in VASP 6.6.1, in r²SCAN, HSE06 and PBEsol, all on that one structure, with a cutoff of 450 eV, real-space projectors, Gaussian smearing of 0.05 eV, the Γ point, and the Coulomb kernel cut off across the vacuum. The PAW files are O, Hf_sv_GW, H and I. Each energy is the difference of two self-consistent total energies, with and without the hole (ΔSCF). The hole is spherical and has no spin, and the rest of the core is frozen. The runs have no spin. The electron leaves the slab. Our own classical correction turns the thin slab, with a hole in every cell, into a thick solid with one hole. It treats the hole as a charge in a layered dielectric (after Komsa and Pasquarello, Phys. Rev. Lett. 110, 095505, 2013), whose permittivity is the slab's own answer to a field in r²SCAN. With a hole the bands' fillings are held, with few or no empty bands, so VASP's warnings of too few bands and of their order are expected. The energy is minimised until a step gains under 3 meV, or for at most 16 steps (twice, if those still gain over 30), in PBEsol from the ground state's orbitals, and then in each other functional from the last one's. That aims at the state which grows out of the ground state, though where the hole pulls an empty level down, electrons can drift into it. Charges are Bader's, from critic2, and count the hole's own. They're only a rough guide to a shift, since a hole makes its atom's basin swell, and the border between two atoms of one element moves easily. So a species' gain of Bader electrons overstates what the hole draws from the slab, most of all where its atom is bonded to the surface. A bond here is a distance within about 0.4 Å of the sum of two covalent radii.", "scale": "The calculation gives only differences, so each functional is made to match one measured line of each element, which no shift depends on: Hf 4f7/2 at 14.2 eV from the Fermi level in hafnium (as given by the X-Ray Data Booklet), with HSE06 made to match r²SCAN on HfCl4 gas instead; I 3d5/2 at 627.56 eV in HI gas (as given by Beach, 1985); O 1s at 539.9 eV in H2O gas (as given by Ozaki et al., 2016). ", "known_errors": "Our lab check was on OH, water and small molecules on oxides, half of them on TiO₂. r²SCAN missed 14 measured shifts between two lines of one element in one sample by 0.30 eV on average, or 11% of their mean size (HSE06 by 0.31 eV and PBEsol by 0.29 eV), and by 1.1 at most, and had the right sign in 14 of the 14 of 0.2 eV or more. It missed 4 distances between lines of unlike elements by 0.34 eV on average, or 0.16% (HSE06 by 0.26 eV and PBEsol by 0.53 eV), and by 0.5 at most. That met our own marks. It had no case like this one, with such a species on this sort of substrate, so these values' errors may be larger. A transition metal's own line in a compound is less sure: r²SCAN missed 6 measured shifts of Ti, Cr, Fe and Co between gases by 0.45 eV on average, or 18% (HSE06 by 0.30 eV). The scale of Hf is set in a metallic crystal, and carries over to other materials less well. On such scales r²SCAN's binding energies of gases were off from measurements by -0.1 to +0.1 eV for Sn, -1.2 to -0.3 eV for Ti, -1.1 to -0.3 eV for Cr, +0.3 to +0.4 eV for Fe and +0.2 to +0.9 eV for Co (at most 0.3%), and no other element was tested. A distance between such a line and another element's has that error too, and shifts between like compounds should be surer. On the molecules by which we chose the PAW files, r²SCAN's shifts differed on average from those of all-electron PySCF, whose whole core relaxes, by 0.04 eV for Hf (2%; 3 molecules; 0.25 eV in the final-state part alone), 0.05 eV for I (1%; 3 molecules; 0.32 eV in the final-state part alone) and 0.03 eV for O (2%; 8 molecules; 0.05 eV in the final-state part alone). In tests on a few insulators and semiconductors, a line moved by 0.03 eV on average and 0.16 at most with the holes twice as far apart, at the same coverage (21 holes, in PBEsol); by 0.03 eV on average and 0.10 at most with a thicker slab (9 holes, in PBEsol); by 0.01 eV on average and 0.08 at most with a finer k-mesh (15 holes, in PBEsol); by 0.03 eV on average and 0.13 at most with a cutoff of 600 eV and exact projectors (9 holes, in r²SCAN). Between our thin slabs of one compound, the distance of the substrate's own lines from each other varies by up to about 0.4 eV (0.7 in SrTiO₃). No shift of a surface species from a free molecule was checked against measurements, and such a one also has the error of the face's vacuum level. The lines are for this coverage, and include the field of the species in the other cells. In three PBEsol tests outside metals, a quarter of the coverage moved a line by 0.14 to 0.37 eV, or 14 to 27% of the species' change to the vacuum level. A line also depends on its structure: bonds 0.02 Å shorter moved one molecule's Hf 4f by 0.22 eV.", "substrate": {"about": "Its own lines are of a hole on one atom near the clean slab's middle, which is only 6 Å under its outermost atoms, moved by their initial-state shifts to the mean of that element's atoms there.", "binding_energy_eV": {"Hf 4f7/2": {"r²SCAN": 20.53, "HSE06": 20.5, "PBEsol": 20.19}, "O 1s": {"r²SCAN": 534.35, "HSE06": 534.35, "PBEsol": 534.51}}, "standard_deviation_of_those_atoms'_levels_in_r²SCAN_eV": {"Hf": 0.2, "O": 0.3}, "electronic_permittivity_in_the_slab's_middle_in_r²SCAN": 4.4, "change_of_the_vacuum_level_from_the_clean_face's_in_r²SCAN_eV": 1.57}, "lines": [{"line": "Hf 4f7/2", "atom": "Hf1", "which_is": "Hf in HfI4, bonded to 4 I, and to 2 O of the surface", "atoms_like_it_with_itself": 1, "bond_lengths_ang": {"I": [2.75, 2.83, 2.83, 2.9], "surface O": [2.12, 2.13]}, "height_over_the_clean_face's_outermost_heavy_atom_ang": 0.5, "binding_energy_eV": {"r²SCAN": 21.39, "HSE06": 21.46, "PBEsol": 20.98}, "shifts": [{"from": "the substrate's own line", "eV": {"r²SCAN": 0.86, "HSE06": 0.96, "PBEsol": 0.79}, "initial-state_part_in_r²SCAN_eV": 1.25, "final-state_part_in_r²SCAN_eV": -0.39}, {"from": "free HfI4's Hf bonded to 4 I", "eV": {"r²SCAN": -1.9, "HSE06": -1.88, "PBEsol": -1.98}, "initial-state_part_in_r²SCAN_eV": -1.15, "final-state_part_in_r²SCAN_eV": -0.75}], "in_r²SCAN": {"bader_charge_without_and_with_the_hole_e": [2.27, 2.11], "species'_gain_of_bader_electrons_with_the_hole": 0.25, "correction_for_the_hole's_images_already_included_eV": 3.07}}, {"line": "I 3d5/2", "atom": "I2", "which_is": "I in HfI4, bonded to Hf, and to Hf of the surface", "atoms_like_it_with_itself": 1, "bond_lengths_ang": {"Hf": [2.9], "surface Hf": [3.34]}, "height_over_the_clean_face's_outermost_heavy_atom_ang": -0.3, "binding_energy_eV": {"r²SCAN": 623.56, "HSE06": 623.61, "PBEsol": 623.59}, "shifts": [{"from": "free HfI4's I bonded to Hf", "eV": {"r²SCAN": -2.74, "HSE06": -2.73, "PBEsol": -2.73}, "initial-state_part_in_r²SCAN_eV": -1.7, "final-state_part_in_r²SCAN_eV": -1.04}], "in_r²SCAN": {"bader_charge_without_and_with_the_hole_e": [-0.6, 0.06], "species'_gain_of_bader_electrons_with_the_hole": 0.15, "correction_for_the_hole's_images_already_included_eV": 2.93}}, {"line": "I 3d5/2", "atom": "I3", "which_is": "I in HfI4, bonded to Hf", "atoms_like_it_with_itself": 3, "bond_lengths_ang": {"Hf": [2.83]}, "hydrogen_bonds": ["accepted from O, 2.83 Å from the H"], "height_over_the_clean_face's_outermost_heavy_atom_ang": 0.6, "binding_energy_eV": {"r²SCAN": 623.46, "HSE06": 623.51, "PBEsol": 623.5}, "shifts": [{"from": "free HfI4's I bonded to Hf", "eV": {"r²SCAN": -2.83, "HSE06": -2.83, "PBEsol": -2.82}, "initial-state_part_in_r²SCAN_eV": -1.94, "final-state_part_in_r²SCAN_eV": -0.89}], "in_r²SCAN": {"bader_charge_without_and_with_the_hole_e": [-0.61, 0.08], "species'_gain_of_bader_electrons_with_the_hole": 0.15, "range_of_the_like_atoms'_initial-state_shifts_from_this_one_eV": [-0.05, 0.21], "correction_for_the_hole's_images_already_included_eV": 3.02}}, {"line": "Hf 4f7/2", "atom": "Hf4", "which_is": "surface Hf bonded to 6 O, and to I of the species", "atoms_like_it_with_itself": 1, "bond_lengths_ang": {"O": [2.03, 2.04, 2.1, 2.14, 2.16, 2.22], "species I": [3.34]}, "height_over_the_clean_face's_outermost_heavy_atom_ang": -3.1, "binding_energy_eV": {"r²SCAN": 20.92, "HSE06": 20.93, "PBEsol": 20.53}, "shifts": [{"from": "the substrate's own line", "eV": {"r²SCAN": 0.4, "HSE06": 0.44, "PBEsol": 0.34}, "initial-state_part_in_r²SCAN_eV": 0.45, "final-state_part_in_r²SCAN_eV": -0.05}], "in_r²SCAN": {"bader_charge_without_and_with_the_hole_e": [2.63, 2.75], "correction_for_the_hole's_images_already_included_eV": 2.71}}, {"line": "O 1s", "atom": "O5", "which_is": "surface O bonded to H and Hf, and to Hf of the species", "atoms_like_it_with_itself": 2, "bond_lengths_ang": {"H": [0.97], "Hf": [2.18], "species Hf": [2.12]}, "height_over_the_clean_face's_outermost_heavy_atom_ang": 0.0, "binding_energy_eV": {"r²SCAN": 536.45, "HSE06": 536.46, "PBEsol": 536.41}, "shifts": [{"from": "the substrate's own line", "eV": {"r²SCAN": 2.1, "HSE06": 2.11, "PBEsol": 1.89}, "initial-state_part_in_r²SCAN_eV": 1.22, "final-state_part_in_r²SCAN_eV": 0.88}], "in_r²SCAN": {"bader_charge_without_and_with_the_hole_e": [-1.3, -0.82], "correction_for_the_hole's_images_already_included_eV": 2.96}}], "agreement_of_the_functionals": {"shifts_whose_sign_they_agree_on": 6, "shifts_whose_sign_they_disagree_on": 0, "their_mean_span": "0.10 eV, or 6% of the shifts' mean size"}, "clean_face's_top_atoms'_binding_energies_in_r²SCAN_eV": ["O bonded to H and 2 Hf, 2.6 Å deep: 535.39", "O bonded to H and 2 Hf, 1.3 Å deep: 536.52", "Hf bonded to 6 O, 3.3 Å deep: 20.79", "O bonded to H and Hf, 1.5 Å deep: 535.20", "Hf bonded to 7 O, 3.3 Å deep: 20.74", "O bonded to 3 Hf, 3.4 Å deep: 534.43", "O bonded to 4 Hf, 3.5 Å deep: 533.94", "O bonded to 4 Hf, 3.2 Å deep: 534.44"], "structure": {"about": "In Å, with z along the outward normal. The atoms with lines are numbered, and the rest of the species and the slab's nearest atoms follow.", "cell_ang": [[11.045, 0.0, 0.0], [-0.301, 10.819, 0.0], [0.0, 0.0, 26.0]], "atoms": ["Hf1 0.00 0.00 0.00", "I2 1.91 -2.01 -0.85", "I3 1.98 2.02 0.10", "Hf4 0.98 -0.45 -3.65", "O5 -1.41 -1.51 -0.49", "I -2.13 1.82 0.43", "I 0.08 -0.88 2.60", "H -1.45 -2.11 0.27", "O 0.30 -0.20 -5.54", "O 3.01 -0.22 -3.46", "O -0.62 -1.75 -3.24", "O -0.10 0.50 -2.07", "O 1.81 -2.34 -4.29", "Hf -2.30 -2.35 -2.29", "O 1.42 1.68 -4.12", "H -3.29 -0.01 -1.11", "H -0.70 -2.19 -4.18", "O -3.47 -0.58 -1.87", "H -0.26 1.44 -2.22", "H -0.45 -3.94 -1.05", "O -1.31 -4.12 -1.47", "H -0.02 3.41 -1.34", "H -3.76 3.48 -1.49", "Hf 3.77 -1.90 -4.45", "Hf 0.91 1.63 -6.25", "O -0.71 -2.81 -5.43", "Hf 3.69 1.55 -4.25", "O 2.93 1.06 -6.21", "O -3.36 3.68 -2.34", "O -4.07 -3.46 -1.78"]}, "run_times": ["the ground state of a slab in VASP, in PBEsol and then r²SCAN and then HSE06, with its answer to a field (110 atoms): 3,108 s on 16 vCPUs (AMD EPYC).", "a core hole of a slab in VASP, in PBEsol and then r²SCAN and then HSE06, 5 runs (110 atoms): 1,331 to 1,677 s each on 16 vCPUs (AMD EPYC, Intel Xeon)."]}